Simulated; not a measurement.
{"formula": "ScPS4", "space_group": "P-1", "property": "Seebeck coefficient against doping and temperature", "of": {"carriers": "electrons"}, "method": {"name": "Boltzmann equation at a constant relaxation time, on HSE06's bands with spin–orbit coupling, as our own script fitted them to its levels and r²SCAN's", "program": "The DFT code and BoltzTraP2 26.3.1"}, "notes": ["BoltzTraP2 interpolated the bands from 473 k-points that symmetry leaves distinct, and misses further points near the edges by about 1 meV.", "Each mass is that of one parabolic band with as many electrons and the same conductivity or Seebeck coefficient.", "The values without an axis are for grains of all orientations side by side. In so low a symmetry the axes are the conductivity's principal ones, which are found anew at each doping and temperature.", "While one sign of carrier conducts, the coefficient depends on how the relaxation time changes with energy, and not on its length. The second set of values has scattering in proportion to the density of states, which in doped crystals missed measurements by more, nearly always falling short, and sometimes had the wrong sign.", "The highest power factor is sought among the dopings of 10¹⁷ to 10²¹ per cm³ that give the coefficient the carriers' own sign, and leave the Fermi level within 0.5 eV of the gap.", "Doping only moves the Fermi level in the static crystal's bands, which is crude at 10²¹ per cm³. Phonon drag and polarons are left out, and whether the crystal can be so doped or so heated isn't calculated.", "The remaining notes are on the crystal's structure and ground state.", "The gap in r²SCAN+rVV10 is typically 20 to 30% too narrow, by our tests."], "caution": "Some of these results are doubtful; see the notes after them.", "values": {"net_doping_per_cm3": [1e+18, 1e+19, 1e+20, 1e+21], "seebeck_coefficient_microvolt_per_K": {"300 K": [-573, -376, -186, -41], "600 K": [-650, -452, -256, -81], "900 K": [-692, -494, -297, -112]}, "seebeck_coefficient_with_scattering_by_density_of_states_microvolt_per_K": {"300 K": [-524, -327, -147, -21], "600 K": [-611, -413, -219, -50], "900 K": [-655, -457, -260, -78]}, "seebeck_coefficient_by_axis_microvolt_per_K": {"best conducting": {"300 K": [-571, -374, -184, -47], "600 K": [-652, -453, -259, -91], "900 K": [-700, -502, -306, -124]}, "second": {"300 K": [-578, -381, -190, -33], "600 K": [-649, -451, -253, -66], "900 K": [-683, -485, -286, -94]}, "third": {"300 K": [-556, -359, -171, -38], "600 K": [-637, -439, -244, -78], "900 K": [-683, -485, -288, -107]}}, "conductivity_over_relaxation_time_1e18_per_ohm_m_s": {"300 K": [0.026, 0.26, 2.5, 18], "600 K": [0.022, 0.22, 2.1, 16], "900 K": [0.019, 0.19, 1.8, 15]}, "conductivity_over_relaxation_time_by_axis_1e18_per_ohm_m_s": {"best conducting": {"300 K": [0.041, 0.4, 3.9, 29], "600 K": [0.034, 0.34, 3.3, 28], "900 K": [0.03, 0.3, 2.9, 26]}, "second": {"300 K": [0.031, 0.31, 3.0, 21], "600 K": [0.027, 0.27, 2.6, 19], "900 K": [0.023, 0.23, 2.2, 16]}, "third": {"300 K": [0.0055, 0.054, 0.49, 2.9], "600 K": [0.0041, 0.041, 0.39, 2.8], "900 K": [0.0033, 0.033, 0.32, 2.5]}}, "fermi_level_above_the_conduction_band_bottom_eV": {"300 K": [-0.11, -0.05, 0.02, 0.17], "600 K": [-0.28, -0.16, -0.03, 0.16], "900 K": [-0.46, -0.28, -0.1, 0.14]}, "conductivity_mass_in_electron_masses": {"300 K": [1.1, 1.1, 1.1, 1.6], "600 K": [1.3, 1.3, 1.3, 1.7], "900 K": [1.5, 1.5, 1.6, 1.9]}, "seebeck_mass_in_electron_masses": {"300 K": [1.9, 1.9, 1.8, 1.4], "600 K": [1.7, 1.7, 1.6, 1.4], "900 K": [1.6, 1.6, 1.5, 1.4]}, "highest_power_factor_over_relaxation_time_1e10_W_per_m_K2_s": {"300 K": 8.6, "600 K": 16, "900 K": 22}, "doping_at_that_power_factor_per_cm3": {"300 K": 1e+20, "600 K": 3e+20, "900 K": 4e+20}, "seebeck_coefficient_at_that_power_factor_microvolt_per_K": {"300 K": -159, "600 K": -171, "900 K": -176}, "gap_of_these_bands_eV": 2.73}, "structure": {"cell": {"a": 6.199, "b": 6.452, "c": 6.679, "alpha": 85.72, "beta": 88.61, "gamma": 81.59}, "sites": [["Sc", "2i", 0.2055, 0.1967, 0.0648], ["P", "2i", 0.3095, 0.7653, 0.8086], ["S", "2i", 0.0836, 0.0285, 0.745], ["S", "2i", 0.1162, 0.5366, 0.7827], ["S", "2i", 0.403, 0.7817, 0.0998], ["S", "2i", 0.4229, 0.2612, 0.3677]], "relaxed_in": "r²SCAN+rVV10", "starting_structure": "a calculated one from the Materials Project"}, "ground_state": {"method": "r²SCAN+rVV10", "program": "dft", "energy_above_hull_meV_per_atom": 0, "magnetic_order": "none"}, "notes_on_the_results": {"notes": ["The bands are r²SCAN's, corrected by a fit to HSE06's own levels at 45 k-points. Near the edges the fit misses a point that is left out of it by about 2 meV, on average.", "The bands have a gap of 2.73 eV, against a gap of 2.02 eV in r²SCAN with spin–orbit coupling.", "Within 0.3 eV of their bottom, the conduction bands have minima at a point near k = (0.07, 0.02, 0.25) (2 valleys). Here k is in the reciprocal axes of the conventional cell. Valleys with a barrier of under 15 meV between them count as one."], "on_the_method": {"known_error": "In our only tests with gaps over 1 eV in r²SCAN, on three oxides and TiCoSb, whose gaps reach 2.2 eV, it fell short of all 14 measured coefficients, typically by a third."}}, "run_times": {"this_property": ["r²SCAN single point, 2 runs (12 atoms): 9 s (150 k-points) and 13 s (36 k-points) on 4 vCPUs (AMD EPYC).", "r²SCAN single point with band energies, 2 runs (12 atoms, 36 k-points): 10 s (bands at 15 k-points) and 14 s (bands at 148 k-points) on 4 vCPUs.", "r²SCAN single point with band energies (12 atoms, 36 k-points, bands at 52 k-points): 27 s on 16 vCPUs (Intel Xeon).", "r²SCAN+SOC single point with band energies, 7 runs (12 atoms, 36 k-points): from 10 s (bands at 14 k-points) to 43 s (bands at 152 k-points) on 16 vCPUs (AMD EPYC), summing to 3.1 min.", "Gaussian-process model of a hybrid's correction to the bands, 3 runs: 2 to 3 s each on 4 vCPUs (Intel Xeon), summing to 7 s.", "HSE06+SOC single point with band energies, 2 runs (12 atoms, 3×3×3 k-mesh, light settings): 2.0 min (bands at 18 k-points) and 3.5 min (bands at 13 k-points) on 16 vCPUs (AMD EPYC).", "BoltzTraP2, band interpolation and Boltzmann transport (12 atoms, 11 bands, 473 irreducible k-points): 6 s on 4 vCPUs (Intel Xeon).", "BoltzTraP2, band interpolation and search for valleys (12 atoms, 11 bands, 473 irreducible k-points): 4 s on 4 vCPUs (Intel Xeon).", "Together these used 2.5 vCPU-hours."]}}